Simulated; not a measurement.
{"formula": "FeNiP6", "space_group": "C2/m", "property": "plasma frequency and Fermi velocity", "method": {"name": "r²SCAN", "program": "The DFT code and BoltzTraP2 26.3.1", "known_error": "In our tests on 28 metals, its plasma frequencies missed the measured ones by 13% in the median and were mostly too high, most of all in the magnets Fe and FeSn, at 1.7 and 2.6 times the measured."}, "notes": ["BoltzTraP2 interpolated the bands from 622 irreducible k-points. The sums over the Fermi surface are at 300 K, without spin–orbit coupling. The plasma frequency is Drude's, unscreened. All electrons are taken to have one mean free path λ, which isn't calculated. Correlations that make electrons heavier are left out."], "caution": "Some of these results are doubtful; see the notes after them.", "structure": {"cell": {"a": 10.913, "b": 7.736, "c": 7.725, "beta": 134.89}, "sites": [["Fe", "4e", 0.25, 0.25, 0], ["Ni", "4f", 0.25, 0.25, 0.5], ["P", "4i", 0.1471, 0, 0.5032], ["P", "4i", 0.1559, 0, 0.8025], ["P", "8j", 0.0056, 0.3549, 0.6568], ["P", "8j", 0.1449, 0.1512, 0.1397]], "relaxed_in": "r²SCAN", "starting_structure": "a calculated one from the Materials Project"}, "values": {"plasma_frequency_eV": 0.77, "rms_fermi_velocity_1e5_m_per_s": 2.64, "resistivity_times_mean_free_path_1e-16_ohm_m2": 245, "lowest_plasma_frequency_eV": 0.57, "highest_plasma_frequency_eV": 0.94, "resistivity_times_mean_free_path_along_best_axis_1e-16_ohm_m2": 170, "resistivity_times_mean_free_path_along_worst_axis_1e-16_ohm_m2": 508}, "ground_state": {"method": "r²SCAN", "program": "dft", "energy_above_hull_meV_per_atom": 0, "magnetic_order": "none"}, "notes_on_the_results": {"notes": ["The plasma frequency is 0.94 eV at 3° from a, 0.76 along b and 0.57 at 3° from the normal to the ab plane, with a root mean square of 0.77. On their own k-mesh, these sums have 0.047 states per eV and atom at the Fermi level.", "The resistivity times λ is 170 × 10⁻¹⁶ Ω m² at 6° from a, 229 along b and 508 at 6° from the normal to the ab plane, with a harmonic mean of 245.", "In this method it has few carriers, whose number rests on a slight overlap of the bands, so these figures are only rough."]}, "run_times": {"this_property": ["r²SCAN single point with band energies, 5 runs (16 atoms, 192 k-points): from 18 s (bands at 86 k-points) to 31 s (bands at 622 k-points) on 16 vCPUs (AMD EPYC), summing to 1.9 min.", "BoltzTraP2, band interpolation and Boltzmann transport, 3 runs (16 atoms, 3 bands): from 2 s (86 irreducible k-points) to 3 s (622 irreducible k-points) on 4 vCPUs (Intel Xeon), summing to 7 s.", "Together these used 32 vCPU-minutes."]}}